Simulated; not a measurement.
{"series": "Capture at the levels of B_C–O_C in diamond", "what_changes": "the charge", "about": "These values are gathered from the members' own records, and the series may have further members that aren't given here. A pair of members is compared in the methods that have both. The methods disagree on it if two put it in opposite orders, each by more than any stated margin, and it's otherwise too close to tell if one is within that margin. Signs are counted likewise. A percentage is null where the mean size is within the margin. Agreement between methods doesn't show that they're right.", "quantities": [{"quantity": "the level above the valence band, in eV", "methods_and_checks": ["DFT, in supercells of 120 to 224 sites, with the screened hybrid HSE06, r²SCAN with 1/ε∞ of exact exchange (DD-r²SCAN), the middle-range hybrid HISS and plain r²SCAN. Each has its own band edges and its own curves, along the line between the two charges' minima. A small v is a vacancy. HSE06's levels passed their lab check, missing 55 measured ones, mostly in Si, Ge and GaN, by 0.13 eV on average (10% of the gap), while HISS's and r²SCAN's failed it. HSE06's differences within a host missed by 0.14 eV, nearly their own mean size, its only three in oxides were about 0.4 eV too shallow, and no gate oxide or silicon nitride was checked."], "members": [{"member": "(+1/0)", "note": "Its own record has further notes.", "HSE06": 1.29, "DD-r²SCAN": 1.28, "HISS": 1.5, "r²SCAN": 0.79}, {"member": "(0/-1)", "note": "Its own record has further notes.", "HSE06": 3.51, "DD-r²SCAN": 3.48, "HISS": 3.89, "r²SCAN": 2.83}, {"member": "(-1/-2)", "note": "Its own record has further notes. It's outside the gap in r²SCAN.", "HSE06": 4.99, "DD-r²SCAN": 5.21, "HISS": 5.56, "r²SCAN": 4.41}], "agreement": {"margin": 0.03, "all methods": {"on_each_member's_sign": {"agree": 3, "disagree": 0}, "on_each_pair's_order": {"agree": 3, "disagree": 0}}, "DD-r²SCAN against HSE06": {"on_each_member's_sign": {"agree": 3, "disagree": 0}, "on_each_pair's_order": {"agree": 3, "disagree": 0}, "mean_difference": 0.06, "mean_absolute_difference_as_percent_of_the_mean_size": 2.7, "mean_absolute_difference_in_changes_between_members_as_percent_of_their_mean_size": 6.8}, "HISS against HSE06": {"on_each_member's_sign": {"agree": 3, "disagree": 0}, "on_each_pair's_order": {"agree": 3, "disagree": 0}, "mean_difference": 0.387, "mean_absolute_difference_as_percent_of_the_mean_size": 11.8, "mean_absolute_difference_in_changes_between_members_as_percent_of_their_mean_size": 9.7}, "r²SCAN against HSE06": {"on_each_member's_sign": {"agree": 3, "disagree": 0}, "on_each_pair's_order": {"agree": 3, "disagree": 0}, "mean_difference": -0.587, "mean_absolute_difference_as_percent_of_the_mean_size": 18.0, "mean_absolute_difference_in_changes_between_members_as_percent_of_their_mean_size": 4.9}}}, {"quantity": "the mean of the two charges' relaxation energies, in eV"}, {"quantity": "the classical barrier to capturing an electron, in eV, where the level is in the gap and the curves give one under 2.5", "methods_and_checks": ["DFT, in supercells of 120 to 224 sites, with the screened hybrid HSE06, r²SCAN with 1/ε∞ of exact exchange (DD-r²SCAN), the middle-range hybrid HISS and plain r²SCAN. Each has its own band edges and its own curves, along the line between the two charges' minima. A small v is a vacancy. These missed their lab check: half of 16 in HSE06 were 0.12 to 2.3 eV where the measured activation energy is under 0.09, so a high one doesn't show that the real capture is slow."], "members": [{"member": "(+1/0)", "note": "Its own record has further notes. HSE06's is not found, as the level stops moving."}, {"member": "(0/-1)", "note": "Its own record has further notes. HSE06's is 0.0 to 0.2, by where the extension begins. DD-r²SCAN's rests on an extended curve.", "DD-r²SCAN": 0.03}, {"member": "(-1/-2)", "note": "Its own record has further notes. HSE06's and HISS's rest on an extended curve. In HSE06 B_C–O_C(-2) changes its electronic state on the way to the conduction band, probably as its remaining hole hops to the carrier's atom.", "HSE06": 0.03, "HISS": 0.03}]}]}